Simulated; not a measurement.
{"property": "adsorption energy", "adsorbate": "ZrCp(NMe2)3", "adsorbate_name": "(cyclopentadienyl)tris(dimethylamido)zirconium", "adsorbate_formula": "C11H23N3Zr", "surface": "Ir(111), with a quarter layer of O in fcc hollows (2×2)", "series": ["Adsorption of compounds of Zr on Ir(111), with a quarter layer of O in fcc hollows (2×2), changing the ligands", "Adsorption of ZrCp(NMe2)3 on metals with adsorbed O, changing the metal, with its usual cover of O"], "definition": "The energy of the slab with one adsorbate, less those of the relaxed clean slab and the free adsorbate, so that a negative one means binding. It has no zero-point, thermal or spin–orbit term.", "method": "Plane-wave PAW DFT, with a dipole correction and Gaussian smearing of 0.2 eV, extrapolated to none. r²SCAN+rVV10 relaxed the slabs at a cutoff of 570 eV with a shifted 2×2 mesh, and their energies are single points with a shifted 3×3 mesh. rev-vdW-DF2 and vdW-DF2 each relaxed the lowest structure and its references again, with no search of its own (so a looser form may be lower in it) and with the slab scaled to its own lattice, at 510 eV (570 for vdW-DF2). The free adsorbate is in a box, at Γ with 0.01 eV of smearing, relaxed from a conformer that the learned potential OrbMol chose. The DFT code's cutoffs are the middle of a smooth edge, and its single points have its search for lower electronic states. The slab's runs have no spin.", "slab": "The slab was cut from the bulk crystal, with 4 atomic layers. The lowest 2 are held at the bulk's places. Its cell has 64 Ir and 4 O, and one adsorbate on one side, which is 0.98 per nm².", "search": "The learned potential PET-MAD with D3 and another learned potential proposed poses from 240 starts and 48 further moves. DFT took a few steps in 14 trials, and went on to relax 6. The search was for the whole molecule, and didn't look for its reactions, whose products may lie much lower. A further search with PET-MAD, from 80 more starts, let the molecule's ligands slip on its metal, and DFT's trials include its best whole poses. Starts were put in contact, so a barrier may lie between the gas and a structure here.", "known_errors": "This sort of face wasn't checked against measurements. On others r²SCAN+rVV10 mostly bound small adsorbates too strongly, with mean errors of 23% for atoms, radicals and CO on bare metals, 31% for other molecules there and 41% on bare conducting compounds. Against the RPA on its own structures, on Cu, Ru, Mo and TiN, r²SCAN+rVV10 bound molecules more strongly by 0.42 eV on average (44%, in 38 cases), and atoms and radicals by 0.45 eV (12%, in 17). rev-vdW-DF2 did so by 21% and 13%. In 70 random cases, two searches that were at least as thorough as this one differed by over 0.05 eV in five (by up to 1.2 eV, or about 50%), and in a sixth only one of them found a minimum with the molecule whole. So a lower structure is missed in a few per cent or more. In 25 cases, 1.3 to 2 times the area moved the energy by 0.02 eV on average (1%), and 0.19 at most. On ten metallic faces two more held layers moved CO's and O's energies by 0.06 eV on average (2%), and by 0.13 at most. ", "adsorption_energy_eV": {"r²SCAN+rVV10": -2.47, "rev-vdW-DF2": -2.0, "vdW-DF2": -1.3}, "agreement": "The 3 functionals agree on the sign. They span 1.17 eV, or 47% of r²SCAN+rVV10's value.", "log10_of_the_desorption_rate_per_s": {"about": "Only an estimate, which takes the binding energy for the barrier. Its prefactor of 1e16 per second is assumed, and could be off by two or three powers of ten. Each 0.1 eV of error in the energy is about another, and r²SCAN+rVV10 mostly binds too strongly, so the true rate is probably higher, and may lie outside the range. A reaction may come first.", "150 °C": {"r²SCAN+rVV10": -13, "range_over_the_functionals": [-13, 1]}, "300 °C": {"r²SCAN+rVV10": -6, "range_over_the_functionals": [-6, 5]}}, "in_r²SCAN+rVV10": {"geometry": {"about": "A bond here is a distance within 0.4 Å of the sum of two covalent radii, or 0.3 Å with H.", "binding": "Its Zr is bonded to 1 O of the surface; 2 of its H are each bonded to 1 Ir of the surface.", "bonds_to_the_surface": {"adsorbate Zr (which had bonds to 5 C and 3 N) to surface O (which had bonds to 3 Ir)": {"ang": [2.29], "bond_index_ICOBI": [0.37]}, "adsorbate H (which had bonds to 1 C) to surface Ir": {"ang": [1.72, 1.77], "bond_index_ICOBI": [0.25, 0.21]}}, "height_of_its_lowest_C_over_the_outermost_O_ang": 1.67, "its_most_changed_bonds_free_and_adsorbed_ang": {"C–H": [[1.102, 1.289], [1.1, 1.249], [1.101, 1.087], [1.095, 1.104]], "Zr–N": [[2.061, 2.225], [2.061, 2.154], [2.073, 2.109]], "C–N": [[1.446, 1.35], [1.456, 1.367], [1.442, 1.452], [1.444, 1.452]]}, "largest_move_in_the_slab_but_for_H_ang": {"O": 0.2}, "shortest_distance_to_its_periodic_images_ang": 3.69}, "parts_of_the_energy_eV": {"straining_the_slab": 0.3, "straining_the_adsorbate": 2.09, "between_its_periodic_images_without_the_slab": -0.06, "joining_the_two_in_those_shapes": -4.8}, "rVV10's_term_within_the_whole_eV": -1.28, "bader_charges_e": {"net_on_the_adsorbate's_atoms": 0.78, "at_its_closest_bonds_before_and_after": {"adsorbate Zr (which had bonds to 5 C and 3 N)": [2.31, 2.38], "surface O (which had bonds to 3 Ir)": [-0.83, -1.03], "adsorbate H (which had bonds to 1 C)": [-0.02, -0.05], "surface Ir": [-0.06, -0.04]}}, "dipole_of_the_free_adsorbate_debye": 0.41, "work_function_clean_and_covered_eV": [5.76, 4.06], "d_band_centre_of_the_clean_site_from_the_fermi_level_eV": {"Ir": -2.27}, "other_relaxed_structures": [{"binding": "Its Zr is bonded to 1 O of the surface; 3 of its H are each bonded to 1 Ir of the surface.", "closest_bonds": ["adsorbate Zr (which had bonds to 5 C and 3 N) to surface O (which had bonds to 3 Ir), 2.28 Å", "adsorbate H (which had bonds to 1 C) to surface Ir, 1.78 Å"], "energy_from_the_same_zero_eV": -2.45}, {"binding": "Its Zr is bonded to 1 O of the surface; 1 of its N is bonded to 1 Ir of the surface; 1 of its H is bonded to 1 Ir of the surface.", "closest_bonds": ["adsorbate Zr (which had bonds to 5 C and 3 N) to surface O (which had bonds to 3 Ir), 2.28 Å", "adsorbate N (which had bonds to 2 C and 1 Zr) to surface Ir, 2.19 Å"], "energy_from_the_same_zero_eV": -2.25}, {"binding": "2 of its H are each bonded to 1 Ir of the surface.", "closest_bonds": ["adsorbate H (which had bonds to 1 C) to surface Ir, 1.86 Å", "adsorbate H (which had bonds to 1 C) to surface Ir, 1.86 Å"], "energy_from_the_same_zero_eV": -2.13}], "structure": {"about": "In Å, from the slab's nearest atom, with z along the outward normal.", "cell_ang": [[10.844, 0.0, 0.0], [-5.422, 9.391, 0.0], [0.0, 0.0, 32.0]], "adsorbate": ["Zr 0.00 -3.23 3.73", "C -1.87 -4.73 4.59", "C -2.34 -4.23 3.35", "C -2.51 -2.83 3.48", "C -2.13 -2.47 4.80", "C -1.75 -3.64 5.49", "H -1.64 -5.76 4.81", "H -2.54 -4.82 2.46", "H -2.86 -2.17 2.70", "H -2.14 -1.47 5.21", "H -1.41 -3.70 6.51", "C 2.36 -4.79 2.99", "N 1.07 -5.06 3.37", "C 0.71 -6.46 3.51", "H 3.12 -5.52 3.26", "H 2.49 -4.83 1.75", "H 2.69 -3.76 3.18", "H 0.54 -6.70 4.57", "H 1.50 -7.12 3.13", "H -0.20 -6.69 2.96", "C 0.96 -2.02 6.41", "N 1.18 -3.11 5.48", "C 1.85 -4.18 6.19", "H 0.37 -2.34 7.28", "H 1.91 -1.64 6.80", "H 0.44 -1.18 5.93", "H 2.06 -5.02 5.54", "H 2.79 -3.83 6.62", "H 1.24 -4.54 7.03", "C 1.96 -0.69 3.62", "N 0.56 -1.08 3.51", "C -0.23 -0.12 2.99", "H 2.06 0.35 3.92", "H 2.45 -0.79 2.63", "H 2.48 -1.34 4.32", "H 0.04 0.92 3.21", "H -0.01 -0.04 1.72", "H -1.30 -0.32 2.99"], "nearest_atoms_of_the_slab": ["Ir 0.00 0.00 0.00", "Ir 2.70 -4.70 0.00", "O 0.03 -3.12 1.43", "O 2.73 -7.82 1.29", "Ir -2.70 -4.69 -0.03", "Ir 2.73 -0.04 0.04", "O 2.71 1.58 1.29", "Ir -4.03 -2.32 0.04", "Ir 1.32 -7.03 0.03", "Ir -0.01 -4.73 0.02", "Ir -1.38 -2.33 0.01", "O -5.42 -3.13 1.29", "Ir -1.31 -7.02 0.04", "Ir 1.40 -2.32 0.03", "Ir -2.73 -0.05 0.04", "Ir 4.12 -7.01 0.04", "Ir 1.31 2.39 0.04", "Ir 4.03 -2.31 0.05", "Ir 5.43 -4.74 0.05"]}}, "as_the_other_functionals_relaxed_it": {"rev-vdW-DF2": {"lattice_longer_by_percent": 0.6, "bond_from_its_Zr_to_O_ang": 2.32}, "vdW-DF2": {"lattice_longer_by_percent": 4.0, "binding": "1 of its H is bonded to 1 Ir of the surface.", "bond_from_its_H_to_Ir_ang": 2.0}}, "orbital_levels_from_the_vacuum_eV": {"about": "An empty level within 1.2 eV of the vacuum is left out.", "r²SCAN+rVV10": {"free_adsorbate": {"highest_filled": -4.51}}}, "runs_below": "They are those on the slab with its adsorbate, and any that ran out of memory. The references' had like inputs, and are left out with their warnings. The first steps were stopped after six on purpose, which the DFT code can call a failure.", "run_times": ["run in the DFT code that needed more memory: 65 s on 8 vCPUs (AMD EPYC).", "relaxations with a learned potential, and not DFT (106 atoms): 48 s on one shared H100.", "search for poses with the learned potential PET-MAD-S 1.6.0 and D3, 2 runs (106 atoms): 1,484 to 1,724 s each on 16 vCPUs (AMD EPYC, Intel Xeon).", "r²SCAN+rVV10 first steps from several poses in the DFT code, 4 runs (106 atoms): 1,104 to 2,036 s each on 8 vCPUs (AMD EPYC, Intel Xeon).", "r²SCAN+rVV10 relaxation, 8 runs (106 atoms): 586 to 3,458 s each on 8 vCPUs (AMD EPYC, Intel Xeon).", "r²SCAN+rVV10 single point, 4 runs (106 atoms): 309 to 1,154 s each on 16 vCPUs (AMD EPYC, Intel Xeon).", "rev-vdW-DF2 relaxation (106 atoms): 869 s on 8 vCPUs (Intel Xeon).", "rev-vdW-DF2 single point (106 atoms): 93 s on 16 vCPUs (AMD EPYC).", "vdW-DF2 relaxation (106 atoms): 865 s on 8 vCPUs (AMD EPYC).", "vdW-DF2 single point (106 atoms): 209 s on 16 vCPUs (Intel Xeon)."]}